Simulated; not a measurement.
{"formula": "HfCuGe2", "space_group": "P4/nmm", "property": "Bader charges", "method": {"name": "r²SCAN, with Bader's analysis of the density", "program": "our DFT code", "known_error": "In our tests on over 100 crystals, our DFT code's and VASP's mean charges of an element differed by 0.01 e in the median, and by about 0.3 e at most, in perchlorates, where our DFT code's match a calculation with all the electrons."}, "notes": ["Sites are numbered by element in the order of the structure's list, and are given only where an element's atoms differ by 0.05 e or more.", "A Bader charge is not an oxidation state: in a salt it's usually smaller, and in an alloy it also counts how the atoms share the space.", "Our own script averages the atoms' charges, and gives any maximum of the density on a bond between two like atoms of a non-metal or metalloid to those atoms.", "Electrons between the atoms, as in an electride, count as an atom's unless the density has a maximum there.", "The values leave out spin–orbit coupling."], "values": {"mean_charges_e": {"Hf": 1.57, "Cu": -0.17, "Ge": -0.7}, "charges_of_unlike_sites_e": {"Ge1": -0.59, "Ge2": -0.82}, "mean_basin_volumes_Å3": {"Hf": 14.0, "Cu": 12.7, "Ge": 18.9}}, "structure": {"origin_choice": 2, "cell": {"a": 3.766, "c": 9.101}, "sites": [["Hf", "2c", 0.25, 0.25, 0.2627], ["Cu", "2a", 0.75, 0.25, 0], ["Ge", "2b", 0.75, 0.25, 0.5], ["Ge", "2c", 0.25, 0.25, 0.8256]], "relaxed_in": "r²SCAN", "starting_structure": "a calculated one from the Materials Project"}, "ground_state": {"method": "r²SCAN", "program": "our DFT code", "energy_above_hull_meV_per_atom": 0, "magnetic_order": "none"}, "run_times": {"this_property": ["Our DFT code, r²SCAN single point with Bader charges (8 atoms, 726 k-points): 32 s on 4 vCPUs (AMD EPYC)."]}}